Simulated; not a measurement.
{"formula": "YRuIrP2", "space_group": "I-4m2", "property": "relaxed structure and formation energy", "method": {"name": "r²SCAN", "program": "dft", "known_error": "On compounds other than oxides and halides in our tests, it missed measured formation enthalpies by 0.06 eV per atom and volumes by 1.6% on average. Its competing phases and elements may have used any of our builds. Put on one zero, their energies agreed within 0.13 meV per atom in nine of ten, but about one magnetic run in fifty ended in another state."}, "notes": ["A learned potential took the relaxation's first steps, and DFT finished it. No distortion of lower symmetry was looked for, except any that an order of spins or orbitals brings, so the crystal may be unstable against one.", "The values with spin–orbit coupling rest on a further run, with no atom moved. All the others leave it out.", "The hull is built from a list of measured and predicted phases of these elements, in the same method. Most of those were relaxed by a learned potential and then loosely by DFT, which in a few left the potential's cell as it was.", "In our tests the cohesive energies of 22 transition metals missed by 0.4 eV per atom on average, and a compound carries its elements' errors in proportion.", "The states at the Fermi level are averaged over about 0.1 eV.", "Our list of phases has no other structure of this formula, so none was compared."], "structure": {"cell": {"a": 4.001, "c": 9.678}, "sites": [["Y", "2a", 0, 0, 0], ["Ru", "2c", 0, 0.5, 0.25], ["Ir", "2d", 0, 0.5, 0.75], ["P", "4e", 0, 0, 0.3817]], "relaxed_in": "r²SCAN", "before_relaxation": {"source": "a calculated one from the Alexandria database", "space_group": "I-4m2", "cell": {"a": 4.023, "c": 9.75}, "sites": [["Y", "2a", 0, 0, 0], ["Ru", "2c", 0, 0.5, 0.25], ["Ir", "2d", 0, 0.5, 0.75], ["P", "4e", 0, 0, 0.3819]]}}, "values": {"formation_energy_eV_per_atom": -1.067, "energy_above_hull_meV_per_atom": 75, "cohesive_energy_eV_per_atom": 5.93, "band_gap_eV": 0.0, "states_at_fermi_level_per_eV_per_atom": 0.32, "unenhanced_sommerfeld_coefficient_mJ_per_K2_per_mol_of_atoms": 0.76, "density_g_per_cm3": 9.52, "volume_Å3_per_atom": 15.49, "magnetic_order": "none", "formation_energy_with_spin_orbit_eV_per_atom": -1.058, "band_gap_with_spin_orbit_eV": 0.0, "states_at_fermi_level_with_spin_orbit_per_eV_per_atom": 0.32, "dimensions_of_bonding": 3, "is_polar": false, "nearest_neighbours_Å": {"P–P": 2.29, "Ir–P": 2.37, "Ru–P": 2.37, "Y–P": 3.05}, "neighbours": {"Y": "8 P at 3.05 Å, 4 Ru at 3.14 Å and 4 Ir at 3.14 Å [2 more P at 3.69 Å]", "Ru": "4 P at 2.37 Å, 4 Ir at 2.83 Å and 4 Y at 3.14 Å [RuP₄ tetrahedron, angles 107 to 115°]", "Ir": "4 P at 2.37 Å, 4 Ru at 2.83 Å and 4 Y at 3.14 Å [IrP₄ tetrahedron, angles 107 to 115°]", "P": "1 P at 2.29 Å, 2 Ru at 2.37 Å, 2 Ir at 2.37 Å and 4 Y at 3.05 Å"}, "lowest_mixture_of_other_formulas": [{"formula": "YRu2P2", "space_group": "I4/mmm", "share_of_atoms": 0.5, "formation_energy_eV_per_atom": -1.133, "structure_is_from": "the Materials Project"}, {"formula": "Y4Ir8P7", "space_group": "P2_1/m", "share_of_atoms": 0.439, "formation_energy_eV_per_atom": -1.161, "structure_is_by_analogy": true}, {"formula": "IrP2", "space_group": "P2_1/c", "share_of_atoms": 0.046, "formation_energy_eV_per_atom": -0.829, "structure_is_from": "the Materials Project"}, {"formula": "YP", "space_group": "Fm-3m", "share_of_atoms": 0.015, "formation_energy_eV_per_atom": -1.872, "structure_is_from": "the Materials Project"}], "energy_above_that_mixture_meV_per_atom": 75}, "notes_on_the_results": {"notes": ["Through its 8 P, Y shares faces with 4 Y, edges with 4 Y, 4 Ru and 4 Ir, and corners with 8 Ru and 8 Ir. Through its 4 P, Ru shares edges with 4 Y and 4 Ir, and corners with 8 Y and 4 Ru (Ru–P–Ru 115°). Through its 4 P, Ir shares edges with 4 Y and 4 Ru, and corners with 8 Y and 4 Ir (Ir–P–Ir 115°).", "The formation energy is relative to hcp Y (ferromagnetic in r²SCAN, unlike the real metal; the moments lower that metal by about 40 meV per Y atom), hcp Ru, fcc Ir and black P (measured enthalpies usually start from red P or else from white P, which lies higher).", "No lower state came from starting with parallel or opposed spins."]}, "run_times": {"relaxation_and_ground_state": ["The learned potential PET-MAD, first guess at the structure, which DFT may not use (5 atoms): 9 s on 4 vCPUs (AMD EPYC).", "r²SCAN single point, 10 runs: from 5 s (5 atoms, 392 k-points, light settings) to 21 s (10 atoms, 256 k-points, spin-polarised, light settings) on 4 vCPUs (AMD EPYC), summing to 96 s.", "r²SCAN single point (10 atoms, 256 k-points, spin-polarised, light settings): 13 s on 16 vCPUs (AMD EPYC).", "r²SCAN relaxation, 2 runs (5 atoms): 14 s (512 k-points, 6 steps) and 15 s (1,125 k-points, 5 steps) on 4 vCPUs (AMD EPYC).", "r²SCAN single point with band energies (5 atoms, 576 k-points, bands at 284 k-points): 16 s on 4 vCPUs (AMD EPYC).", "r²SCAN single point with density of states (5 atoms, 243 k-points, 1,944-point k-mesh for the density of states): 10 s on 4 vCPUs (AMD EPYC).", "r²SCAN+SOC single point with density of states (5 atoms, 243 k-points, 1,944-point k-mesh for the density of states): 11 s on 16 vCPUs (AMD EPYC).", "Together these used 17 vCPU-minutes."]}}